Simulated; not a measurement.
{"formula": "Mg3In5", "space_group": "Cm", "property": "orbital make-up of the electronic states", "method": {"name": "r²SCAN, with Löwdin's projections of the states", "program": "our DFT code", "known_error": "In our tests on 61 crystals, our DFT code and VASP agreed within 0.05 eV on a centre and 1 point on a share nine times in ten, but another choice of orbitals often changes a share by 10 to 60% of itself, and typically moves a centre by 0.1 eV, or by 0.3 for an early metal's d and 0.7 for a metal's p."}, "notes": ["Our DFT code projects the states on free atoms' orbitals, made orthogonal by Löwdin's method, and our own script averages over energy, so counts and shares are approximate.", "A shell's centre is the mean energy of the middle 80% of its filled states, over all its element's atoms, and its marks are the means around their 10% and 90% points. Its count includes its share of the bonds, so a formally empty shell has one too.", "Energies are from the Fermi level, and states are counted down to −17 eV. A shell may have gaps between its marks, so its centre is a mean and needn't be a level. Weight in a distant band can pull a mark far out, and the centre too.", "Densities of states are of both spins, and are converged to about 5%, except beside narrow peaks and in dips. Those at the Fermi level are averaged over about 0.1 eV, so beside a steep edge they take in its tail.", "The rest of the states lies in shells that aren't named, such as most elements' outer s, or in no orbital, as between the atoms. Most metals' empty p shells aren't projected on, so their neighbours' counts and shares take in part of that weight.", "These states are calculated without spin–orbit coupling, which would split In 5p."], "caution": "The crystal's structure or ground state is in some doubt; see the notes after the results.", "values": {"filled_shells": {"In 5s": {"electrons_per_atom": 1.4, "centre_eV": -5.16, "lower_mark_eV": -8.4, "upper_mark_eV": -1.2}, "In 5p": {"electrons_per_atom": 2.4, "centre_eV": -3.12, "lower_mark_eV": -7.1, "upper_mark_eV": -0.6}}, "states_at_the_fermi_level_per_eV_per_atom": 0.38, "mean_states_per_eV_per_atom_in_ranges_from_the_fermi_level": {"−1.5 to 0 eV": 0.39, "−0.3 to 0 eV": 0.35, "0 to 0.3 eV": 0.39, "0 to 1.5 eV": 0.43}, "shares_at_the_fermi_level_percent": {"In 5p": 64, "In 5s": 18, "the rest": 18}, "states_at_the_fermi_level_per_eV_per_atom_of_its_element": {"In 5s": 0.11, "In 5p": 0.39}}, "structure": {"cell": {"a": 6.086, "b": 16.514, "c": 8.108, "beta": 107.25}, "sites": [["Mg", "2a", 0, 0, 0], ["Mg", "2a", 0.3863, 0, 0.3608], ["Mg", "4b", 0.114, 0.1656, 0.6841], ["Mg", "4b", 0.2108, 0.2399, 0.3298], ["In", "2a", 0.418, 0, 0.7977], ["In", "2a", 0.8617, 0, 0.6288], ["In", "4b", 0.0705, 0.3485, 0.5992], ["In", "4b", 0.3512, 0.3036, 0.9682], ["In", "4b", 0.3951, 0.1263, 0.0839], ["In", "4b", 0.4031, 0.4084, 0.3043]], "relaxed_in": "r²SCAN", "starting_structure": "a calculated one from the Alexandria database"}, "ground_state": {"method": "r²SCAN", "program": "our DFT code", "energy_above_hull_meV_per_atom": 61, "magnetic_order": "none"}, "notes_on_the_results": {"notes": ["Within 1.5 eV of the Fermi level the density of states, per eV and atom and averaged over about 0.1 eV, is highest (0.46) at +1.25 eV. Within 1.5 eV of the Fermi level it is lowest (0.35) at −0.15 eV.", "The remaining notes are on the crystal's structure and ground state.", "The crystal's relaxation moved far from the starting structure.", "Another structure of this formula, one from our own calculations in space group I4/mmm, lies 43 meV per atom below the crystal."]}, "run_times": {"this_property": ["Our DFT code, r²SCAN single point with density of states (16 atoms, 245 k-points, 1,296-point k-mesh for the density of states): 5.5 min on 16 vCPUs (Intel Xeon)."]}}